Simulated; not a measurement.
{"formula": "BaCo2(PO4)2", "space_group": "R-3", "property": "electric field gradients and quadrupole couplings", "method": {"name": "r²SCAN+U (U = 2.3 eV on Co)", "program": "dft", "known_error": "In our tests on 74 crystals, none a known magnet or with a U, 83 quadrupole couplings lay typically 10% from the measured ones, but small ones can be far off, and in four salts with nearly degenerate d orbitals Fe's Mössbauer splittings were mostly 1.6 to 3 times too large."}, "notes": ["The gradients are for atoms at rest. Vzz is the tensor's principal value of largest size. A coupling is the size of eQVzz/h, for the isotope's tabulated quadrupole moment Q (Stone, IAEA, INDC(NDS)-0833, 2021). A site's number counts its element's sites in the structure's order.", "The gradients are those of the magnetic state, whose order, uneven filling of the orbitals or slight distortion can give a site a gradient or an asymmetry that the structure's symmetry forbids. Where it makes a site's atoms differ, the largest is given. An NQR line leaves out the hyperfine field of that order, which would split it.", "The remaining notes are on the crystal's structure and ground state.", "In our tests on oxides, the gap in r²SCAN with a U missed measured ones by 0.5 eV on average, and was about as often too wide as too narrow.", "r²SCAN+U can choose the wrong magnetic order, or give one to a crystal that really has none."], "caution": "The crystal's structure or ground state is in some doubt; see the notes after the results.", "structure": {"cell": {"a": 4.86, "c": 23.265}, "sites": [["Ba", "3a", 0, 0, 0], ["Co", "6c", 0, 0, 0.1703], ["P", "6c", 0, 0, 0.4256], ["O", "6c", 0, 0, 0.3605], ["O", "18f", 0.0116, 0.309, 0.5526]], "relaxed_in": "r²SCAN+U (U = 2.3 eV on Co)", "starting_structure": "a measured one from the Crystallography Open Database"}, "values": {"sites": {"Ba": {"Vzz_1e21_V_per_m2": 10.8, "asymmetry": 0.0, "isotope": "137Ba", "quadrupole_coupling_size_MHz": 61.4, "highest_NQR_line_MHz": 30.7}, "Co": {"Vzz_1e21_V_per_m2": 10.7, "asymmetry": 0.0, "Vzz_axis": "along c", "isotope": "59Co", "quadrupole_coupling_size_MHz": 108, "highest_NQR_line_MHz": 23.2}, "P": {"Vzz_1e21_V_per_m2": -2.69, "asymmetry": 0.0}, "O1": {"Vzz_1e21_V_per_m2": 7.53, "asymmetry": 0.0, "isotope": "17O", "quadrupole_coupling_size_MHz": 4.66, "highest_NQR_line_MHz": 1.4}, "O2": {"Vzz_1e21_V_per_m2": 9.64, "asymmetry": 0.2, "isotope": "17O", "quadrupole_coupling_size_MHz": 5.97, "highest_NQR_line_MHz": 1.78}}}, "ground_state": {"method": "r²SCAN+U", "program": "dft", "energy_above_hull_meV_per_atom": 0, "magnetic_order": "ferromagnetic", "kind_of_order_is_decided_in_this_method": false}, "notes_on_the_results": {"notes": ["By Löwdin's projections, Co's d orbitals hold 7.23 electrons, and dxy + dx²−y² − (dxz + dyz)/2 − dz² is +0.44, with z along the axis of Vzz. These counts move charge from anions to cations, so they compare only between sites with like neighbours, and to about 0.03 electron. A positive imbalance makes Vzz more positive, but uneven p orbitals, which aren't counted, often outweigh it.", "The remaining notes are on the crystal's structure and ground state.", "The magnetic order is undecided, since the lowest states are too close to rank with confidence.", "The electrons with a U may settle in several states, and this is the lowest that a search found in this cell."]}, "run_times": {"this_property": ["r²SCAN+U single point with electric field gradients (13 atoms, 256 k-points, spin-polarised): 10 s on 16 vCPUs (AMD EPYC).", "r²SCAN+U single point (13 atoms, 256 k-points, spin-polarised): 11 s on 16 vCPUs (AMD EPYC).", "Together these used 5.6 vCPU-minutes."]}}